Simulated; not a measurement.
{"formula": "C3H8N2O", "space_group": "P2_1/c", "property": "relaxed structure and formation energy", "method": {"name": "r²SCAN+rVV10", "program": "dft", "known_error": "On molecular and organic crystals with hydrogen in our tests, none with a Hubbard U, it put 14 formation energies 0.1 eV per atom below their measured enthalpies, and made volumes 5% too small, on average. Its competing phases and elements may have used any of our builds. Put on one zero, their energies agreed within 0.13 meV per atom in nine of ten, but about one magnetic run in fifty ended in another state."}, "notes": ["The hull is built from a list of measured and predicted phases of these elements, in the same method. Most of those were relaxed by a learned potential and then loosely by DFT, which in a few left the potential's cell as it was.", "The formation energy leaves out zero-point energy, which matters with so much hydrogen, and in our tests those of compounds rich in N–H bonds lay 0.06 to 0.19 eV per atom below their measured enthalpies.", "The cohesive energy is relative to free atoms, and not to free molecules.", "An organic compound can lie far above the hull and still keep, since its bonds change only over high barriers.", "The groups are judged by their atoms' distances, and leave out bonds to metals.", "A label such as C1 counts that element's sites, in the structure's order.", "The formation energy is relative to graphite, H₂ molecules, O₂ molecules and N₂ molecules.", "In a crystal of molecules, the gap in r²SCAN+rVV10 was typically 35 to 45% narrower than by G₀W₀ in our tests."], "values": {"formation_energy_eV_per_atom": -0.382, "energy_above_hull_meV_per_atom": 60, "cohesive_energy_eV_per_atom": 4.26, "band_gap_eV": 5.4, "gap_is_direct": false, "least_direct_gap_eV": 5.45, "density_g_per_cm3": 1.28, "volume_Å3_per_atom": 8.14, "magnetic_order": "none", "covalent_groups_of_non_metals_per_formula_unit": {"C3H8N2O": 1}, "dimensions_of_bonding": 0, "is_polar": false, "nearest_neighbours_Å": {"H–N": 1.01, "C–H": 1.09, "C–O": 1.26}, "neighbours": {"C1": "2 H at 1.09 Å (107° apart), 1 N at 1.45 Å and 1 C at 1.52 Å (N–C–C 113°)", "C2": "3 H at 1.09 Å and 1 C at 1.52 Å", "C3": "1 O at 1.26 Å and 2 N at 1.35 Å", "H1, H2, H3, H4 and H6": "1 C at 1.09 Å", "H5, H7 and H8": "1 N at 1.01 to 1.02 Å, facing 1 O at 1.90 to 1.99 Å (N–H···O 148 to 178°)", "O": "1 C at 1.26 Å", "N1": "1 H at 1.01 Å and 2 C at 1.35 and 1.45 Å (C–N–C 122°)", "N2": "2 H at 1.01 and 1.02 Å (121° apart) and 1 C at 1.35 Å"}, "lowest_mixture_of_other_formulas": [{"formula": "NH3·H2O", "space_group": "Pbca", "share_of_atoms": 0.5, "formation_energy_eV_per_atom": -0.675}, {"formula": "NH3", "space_group": "P2_13", "share_of_atoms": 0.286, "formation_energy_eV_per_atom": -0.365, "structure_is_from": "the Materials Project"}, {"formula": "C", "share_of_atoms": 0.214}], "energy_above_that_mixture_meV_per_atom": 60}, "measured": ["The calculation began from the structure of COD 1100989 (Hashimoto et al., Journal of Molecular Structure, 2005, doi:10.1016/j.molstruc.2004.08.008).", "Measured: volume 9.08 Å³/atom (297 K, diffraction)."], "structure": {"cell": {"a": 7.984, "b": 6.901, "c": 8.957, "beta": 112.53}, "sites": [["C", "4e", 0.113, 0.0168, 0.3227], ["C", "4e", 0.2257, 0.6576, 0.908], ["C", "4e", 0.319, 0.2075, 0.8566], ["H", "4e", -0.0066, 0.5295, 0.7195], ["H", "4e", 0.0652, 0.0957, 0.4045], ["H", "4e", 0.1497, 0.7501, 0.9588], ["H", "4e", 0.2646, 0.7453, 0.8249], ["H", "4e", 0.2164, 0.1319, 0.1521], ["H", "4e", 0.3491, 0.6114, 1.0071], ["H", "4e", 0.4144, 0.1395, 0.6824], ["H", "4e", 0.5055, 0.004, 0.8637], ["O", "4e", 0.327, 0.1763, -0.0026], ["N", "4e", 0.2129, 0.1511, 0.2631], ["N", "4e", 0.4123, 0.0985, 0.7902]], "relaxed_in": "r²SCAN+rVV10", "before_relaxation": {"source": "a measured one from the Crystallography Open Database", "space_group": "P2_1/c", "cell": {"a": 8.315, "b": 7.046, "c": 9.099, "beta": 107.48}, "sites": [["C", "4e", 0.1304, 0.0259, 0.3484], ["C", "4e", 0.2156, 0.6526, 0.9051], ["C", "4e", 0.3281, 0.2084, 0.8732], ["H", "4e", 0.028, 0.532, 0.764], ["H", "4e", 0.105, 0.081, 0.428], ["H", "4e", 0.1435, 0.7304, 0.9449], ["H", "4e", 0.241, 0.7179, 0.8222], ["H", "4e", 0.245, 0.145, 0.21], ["H", "4e", 0.3183, 0.627, 0.9855], ["H", "4e", 0.421, 0.124, 0.728], ["H", "4e", 0.491, 0.023, 0.853], ["O", "4e", 0.3348, 0.1798, 0.0105], ["N", "4e", 0.2296, 0.1566, 0.2899], ["N", "4e", 0.4159, 0.105, 0.804]]}}, "notes_on_the_results": {"notes": ["DFT reaches this structure both by itself and after a learned potential has taken the relaxation's first steps. No distortion of lower symmetry was looked for, except any that an order of spins or orbitals brings, so the crystal may be unstable against one.", "Its volume ends 10% smaller than in the measured structure from which it began. The calculation leaves out thermal and zero-point expansion.", "The strongest bonds, judged by their lengths, form separate C₃H₈ON₂ groups, and the shortest contact between those is H–O at 1.90 Å. Between atoms other than H it is O–N at 2.86 Å.", "Another structure of this formula, one from the Materials Project in space group P2_1/c too, made of separate C₃H₈ON₂ molecules whose atoms are bonded differently, lies 28 meV per atom above the crystal.", "No moments survive from a start with parallel spins.", "The band gap is indirect, from a point near k = (0.22, 0.33, −0.33) to Γ. The least direct gap lies at Γ. Here k is in the reciprocal axes of the conventional cell."]}, "run_times": {"relaxation_and_ground_state": ["The learned potential PET-MAD, first guess at the structure, which DFT may not use (56 atoms): 43 s on 4 vCPUs (AMD EPYC).", "r²SCAN+rVV10 single point, 2 runs (56 atoms, 24 k-points, spin-polarised): 10 to 15 s each on 16 vCPUs (Intel Xeon).", "r²SCAN+rVV10 relaxation, 4 runs (56 atoms): from 9 s (16 k-points, 2 steps) to 51 s (24 k-points, 18 steps) on 16 vCPUs (Intel Xeon), summing to 2.0 min.", "r²SCAN+rVV10 single point with band energies, 2 runs (56 atoms, 24 k-points): 11 s (bands at 22 k-points) and 25 s (bands at 76 k-points) on 16 vCPUs (Intel Xeon).", "Together these used 51 vCPU-minutes."]}}